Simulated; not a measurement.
{"formula": "BaPdO3", "space_group": "P6_3/mmc", "property": "band gap", "method": {"name": "HSE06, without phonons or spin–orbit coupling, but for the values that name the coupling", "program": "dft", "known_error": "We have no test on such crystals, and in our tests on nine compounds of Pd, Pt or Ir without moments, none an oxide, fluoride or chloride, HSE06 missed the measured gap by 0.3 eV on average, either way."}, "notes": ["If this gap lies between the filled and the empty d levels of Pd, excitations within that shell can absorb light far below it.", "HSE06's band edges were sought on its k-mesh, at points where the ground state's bands lie at or near their edges, and where its own levels pointed to a narrower gap. So a place that symmetry doesn't fix is usually taken from those bands, and is only rough.", "Coordinates of k are in the reciprocal axes of the conventional cell."], "caution": "The crystal's structure or ground state is in some doubt; see the notes after the results.", "values": {"band_gap_eV": 3.15, "gap_type": "indirect", "valence_top_at": "near k = (0.25, 0, 0)", "conduction_bottom_at": "near k = (0.5, 0, 0.37)", "least_direct_gap_eV": 3.46, "least_direct_gap_at": "Γ", "band_gap_with_spin_orbit_eV": 3.14}, "structure": {"cell": {"a": 5.703, "c": 5.257}, "sites": [["Ba", "2c", "1/3", "2/3", 0.25], ["Pd", "2a", 0, 0, 0], ["O", "6h", 0.8455, 0.691, 0.25]], "relaxed_in": "r²SCAN", "starting_structure": "a calculated one from the Open Quantum Materials Database"}, "ground_state": {"method": "r²SCAN", "program": "dft", "energy_above_hull_meV_per_atom": 25, "band_gap_eV": 1.79, "magnetic_order": "none"}, "notes_on_the_results": {"notes": ["The gap with spin–orbit coupling is HSE06's, less the 0.01 eV that the coupling takes from the gap in r²SCAN on this structure.", "The remaining notes are on the crystal's structure and ground state.", "The crystal lies 25 meV per atom above another structure of this formula, one built by analogy with a form of BaMnO₃, in space group P6_3cm."]}, "run_times": {"this_property": ["HSE06 single point with band energies (10 atoms, 80 k-points, bands at 7 k-points): 16 s on 16 vCPUs (Intel Xeon).", "r²SCAN+SOC single point with band energies (10 atoms, 80 k-points, with a search for the band edges over many further k-points): 8 s on 16 vCPUs (Intel Xeon).", "Together these used 6.4 vCPU-minutes.", "Of these, the runs added for a study of the band edges with spin–orbit coupling (methods run: r²SCAN+SOC) used 2.1 vCPU-minutes.", "A calculation may also rest on runs that weren't added for it."]}}